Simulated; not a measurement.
{"material": "Pm-3m TmTl(111) on P6₃/mmc Nb₂AlC(0001)", "family": "joints between two conductors", "design": {"substrate": "Nb2AlC", "film": "TmTl", "fit": 1}, "method": "One abrupt interface between two stoichiometric slabs in vacuum, at 0 K, with the film strained to the substrate. Indices are on the axes of each space group's standard setting. Each crystal was relaxed beforehand in r²SCAN+rVV10 in VASP. The learned potential PET-MAD ranked its faces and endings, and with D3 chose the arrangement, and but for magnetic metals and some other magnets set the film's thinning and inner displacements and each slab's far face, which DFT holds as they are. r²SCAN+rVV10 in our DFT code (PAW, 480 eV, dipole correction) relaxed up to 6 Å on each side of the interface, and the same atoms of each slab alone, for up to three pairs of endings. The values are those of the pair with the highest work of separation less the cost of its two cuts, which is the potential's less what the bare slabs gain in DFT.", "check_against_measurements": {"summary": "The works were compared with published values for 30 pairs. The 6 pairs of solid elements, whose values rest on estimated surface energies, were 0.27 J/m² off (root mean square), but the 24 of a metal on a carbide, nitride or boride, mostly measured as liquid drops and then raised by 28% (the median by which the solid metals' calculated surface energies exceed their liquids' measured surface tensions), were 1.3 J/m² too high on average, and their differences hardly beat predicting none (1.15 against 1.26 J/m²). The work functions of 41 faces, nearly all of elements, were 0.31 eV off, and 0.11 eV too low on average. Works between other compounds, and the distance, are unchecked. About a fifth of the library was added after this comparison: most of its magnets, ordered alloys and semimetals, every crystal of over 24 atoms, and those with Pr, Nd or a noble gas.", "properties": {"work of separation": {"bar": "missed, with an error in a change of 1.18 J/m², against a bar of 0.45 and 1.44 for predicting no change", "least_change_taken_as_resolved": "1.45 J/m²"}, "contact potential": {"bar": "missed, with an error in a change of 0.41 eV, against a bar of 0.30 and 0.82 for predicting no change", "least_change_taken_as_resolved": "0.45 eV"}}}, "known_limit": "Where our DFT code holds a lanthanide's 4f shell in the core, it uses pslibrary's PAW files with an added f projector. That projector was set by agreement with VASP, so a repeat in VASP isn't wholly independent.", "warnings": ["The 4f electrons of Tm are held in the core, as for a trivalent atom, by pslibrary's PAW files with an added f projector that was set by agreement with VASP.", "Nothing tests how far the two crystals would react in time, or whether this interface could be grown. Other faces, endings or oxygen contents can give very different values."], "caution": "Some of these results are doubtful; see the notes after them.", "substrate": {"formula": "Nb2AlC", "space_group": "P6_3/mmc", "lattice_lengths_A": [3.097, 3.097, 13.922], "face": "(0001)", "cells_in_the_ending": 1, "outer_planes_before_relaxing": "Nb, C at 1.3 Å, Nb at 2.5 Å", "on_the_relaxed_bare_face": "each element's outermost atom lies at a depth of 0.0 Å for Nb, 1.2 Å for C and 4.7 Å for Al", "bare_work_function_eV": 4.83}, "film": {"formula": "TmTl", "space_group": "Pm-3m", "lattice_lengths_A": [3.707, 3.707, 3.707], "face": "(111)", "cells_in_the_ending": 1, "outer_planes_before_relaxing": "Tm, Tl at 1.1 Å, Tm at 2.1 Å", "on_the_relaxed_bare_face": "each element's outermost atom lies at a depth of 0.0 Å for Tm and 0.4 Å for Tl", "note": "The lattice lengths are the unstrained crystal's, and the bare levels the strained film's.", "bare_work_function_eV": 3.12}, "fit": "1 cell of TmTl(111) on 3 of Nb₂AlC(0001), with [1-10] along [1-100], in 24.9 Å² and 36 atoms; the film is strained by +2.3% and +2.3% in the plane and −1.3% along its normal", "values": {"work_of_separation_J_per_m2": 3.11, "shortest_distance_across_A": 3.03, "contact_potential_eV": -1.71}, "standard_errors": {}, "definitions": {"work_of_separation_J_per_m2": "The energy to part the interface into two relaxed slabs, with the film still strained.", "shortest_distance_across_A": "The shortest distance between an atom of the substrate and one of the film.", "contact_potential_eV": "The film's work function less the substrate's, on the bare faces that join."}, "search": ["the learned potential PET-MAD, with D3's dispersion, relaxed 32 placings of 4 pairs of endings, and has a work of separation of 2.95 J/m² for this one", "Nb₂AlC ends, before relaxing and in one cell of its face, in Nb, C at 1.3 Å, Nb at 2.5 Å", "TmTl ends, before relaxing and in one cell of its face, in Tm, Tl at 1.1 Å, Tm at 2.1 Å", "the potential has no spin, and was given Y in place of Tm"], "other_endings": ["in the same DFT with TmTl ending in Tl, Tm at 1.1 Å, Tl at 2.1 Å, which ranks 0.14 J/m² behind: contact potential −0.68 eV and work of separation 2.95 J/m², with a bare work function of 4.15 eV for TmTl and Tl–Nb nearest across (its joined cell's furthest atom, of Tl, moved 0.36 Å)", "in the same DFT with Nb₂AlC ending in Al, Nb at 2.2 Å, which ranks 0.45 J/m² behind: contact potential −1.10 eV and work of separation 2.65 J/m², with a bare work function of 4.22 eV for Nb₂AlC and Tl–Al nearest across (its joined cell's furthest atom, of Al, moved 0.87 Å)"], "bonding": "shortest distance across 3.03 Å (Tl–Nb, the film's atom first); contacts within 1.17 times their covalent radii and 0.7 Å of both atoms' shortest: Tl–Nb 12.0 per nm² at 3.03–3.04 Å, Tm–Nb 24.1 per nm² at 3.07–3.50 Å", "structure": {"cell_A": [[0.0, 5.363, 0.0], [-4.645, -2.682, 0.0], [0.0, 0.0, 38.4]], "symbols": "Al Nb C Nb Al Nb C Nb Al Nb C Nb Al Nb C Nb Al Nb C Nb Al Nb C Nb Tl Tm Tl Tm Tl Tm Tl Tm Tl Tm Tl Tm", "substrate_atoms": 24, "positions_from_the_learned_potential_A": [[-3.09, 1.79, 6.55], [-1.55, 0.89, 8.76], [-3.1, 0.0, 10.0], [-3.1, 1.79, 11.25], [-1.55, 0.89, 13.48], [-3.1, 1.79, 15.72], [-3.1, 0.01, 16.98], [-1.51, 0.86, 18.2], [-4.64, -0.9, 6.55], [-3.1, 3.57, 8.76], [-0.0, 0.0, 10.0], [-0.0, 1.79, 11.25], [-3.1, -1.79, 13.48], [-4.64, -0.89, 15.71], [-4.63, 2.67, 16.98], [-3.08, -1.75, 18.21], [-1.54, 4.47, 6.55], [-0.0, 3.57, 8.76], [-1.55, 2.68, 10.0], [-1.55, 4.47, 11.25], [-0.0, 3.58, 13.48], [-1.54, 4.47, 15.71], [-1.55, 2.66, 16.98], [-0.04, 3.55, 18.22], [-1.53, 4.44, 31.85], [-4.63, -0.92, 30.89], [-3.08, 1.76, 30.04], [-1.54, 4.44, 28.71], [-4.63, -0.92, 27.66], [-3.08, 1.76, 26.56], [-1.53, 4.44, 25.5], [-4.64, -0.93, 24.03], [-3.09, 1.75, 23.57], [-1.52, 4.45, 21.74], [-4.61, -0.9, 20.73], [-3.06, 1.78, 20.68]], "relaxed_positions_A": [[-3.09, 1.79, 6.55], [-1.55, 0.89, 8.76], [-3.1, 0.0, 10.0], [-3.1, 1.79, 11.25], [-1.55, 0.89, 13.48], [-3.09, 1.79, 15.73], [-3.09, 0.01, 16.98], [-1.51, 0.88, 18.21], [-4.64, -0.9, 6.55], [-3.1, 3.57, 8.76], [-0.0, 0.0, 10.0], [0.0, 1.79, 11.25], [-3.1, -1.79, 13.48], [-4.64, -0.9, 15.71], [-4.63, 2.67, 16.98], [-3.1, -1.76, 18.21], [-1.54, 4.47, 6.55], [-0.0, 3.57, 8.76], [-1.55, 2.68, 10.0], [-1.55, 4.47, 11.25], [0.0, 3.58, 13.48], [-1.55, 4.47, 15.72], [-1.56, 2.68, 16.98], [-0.02, 3.55, 18.21], [-1.53, 4.49, 31.79], [-4.63, -0.88, 30.83], [-3.08, 1.8, 29.97], [-1.53, 4.48, 28.64], [-4.62, -0.88, 27.6], [-3.08, 1.8, 26.49], [-1.53, 4.48, 25.44], [-4.63, -0.88, 23.87], [-3.08, 1.81, 23.55], [-1.55, 4.46, 21.22], [-4.65, -0.91, 20.68], [-3.1, 1.77, 20.69]], "largest_force_eV_per_A": 0.041}, "notes_on_the_results": {"warnings": ["In the joined cell, through much of the slab of TmTl, some distances between neighbours have changed by about 0.5 Å beyond any strain, so it may no longer have the structure that is named."]}, "run_times": ["structure search with the learned potential PET-MAD and D3 (36 atoms): 50 s on 16 vCPUs (AMD EPYC).", "r²SCAN+rVV10 relaxation of a slab in our DFT code, 7 runs (12 to 36 atoms): 20 to 80 s each on 16 vCPUs (AMD EPYC, Intel Xeon).", "r²SCAN+rVV10 single point of a slab in our DFT code, 7 runs (12 to 36 atoms): 25 to 197 s each on 16 vCPUs (Intel Xeon)."]}